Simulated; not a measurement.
{"formula": "Gd3Ni6Al2", "space_group": "Im-3m", "property": "relaxed structure and formation energy", "method": {"name": "r²SCAN", "program": "dft", "known_error": "On alloys and other crystals with few anions or none in our tests, it missed measured formation enthalpies by 0.05 eV per atom and volumes by 1.5% on average. Its competing phases and elements may have used any of our builds. Put on one zero, their energies agreed within 0.13 meV per atom in nine of ten, but about one magnetic run in fifty ended in another state."}, "notes": ["A learned potential took the relaxation's first steps, and DFT finished it. No distortion of lower symmetry was looked for, except any that an order of spins or orbitals brings, so the crystal may be unstable against one.", "The hull is built from a list of measured and predicted phases of these elements, in the same method. Most of those were relaxed by a learned potential and then loosely by DFT, which in a few left the potential's cell as it was.", "In our tests the cohesive energies of 22 transition metals missed by 0.4 eV per atom on average, and a compound carries its elements' errors in proportion.", "The states at the Fermi level are averaged over about 0.1 eV.", "The formation energy is relative to ferromagnetic hcp Gd, ferromagnetic fcc Ni and fcc Al.", "Our list of phases has no other structure of this formula, so none was compared.", "r²SCAN can choose the wrong magnetic order in a metal."], "values": {"formation_energy_eV_per_atom": -0.485, "energy_above_hull_meV_per_atom": 0, "cohesive_energy_eV_per_atom": 4.77, "band_gap_eV": 0.0, "states_at_fermi_level_per_eV_per_atom": 0.38, "unenhanced_sommerfeld_coefficient_mJ_per_K2_per_mol_of_atoms": 0.88, "density_g_per_cm3": 8.23, "volume_Å3_per_atom": 16.1, "magnetic_order": "ferromagnetic", "kind_of_order_is_decided_in_this_method": true, "net_moment_μB_per_formula_unit": 22.45, "dimensions_of_bonding": 3, "is_polar": false, "nearest_neighbours_Å": {"Ni–Al": 2.46, "Gd–Ni": 2.8}, "neighbours": {"Gd": "8 Ni (4 at 2.80 and 4 at 2.99 Å), 4 Al at 3.18 Å and 5 Gd (1 at 3.68 and 4 at 3.70 Å)", "Ni": "2 Al at 2.46 Å, 6 Ni (4 at 2.57 and 2 at 2.98 Å) and 4 Gd (2 at 2.80 and 2 at 2.99 Å)", "Al": "6 Ni at 2.46 Å and 6 Gd at 3.18 Å [icosahedron]"}, "lowest_mixture_of_other_formulas": [{"formula": "Gd3Ni4Al2", "space_group": "C2/m", "share_of_atoms": 0.545, "formation_energy_eV_per_atom": -0.493, "structure_is_from": "OQMD"}, {"formula": "GdNi4Al", "space_group": "Cmmm", "share_of_atoms": 0.364, "formation_energy_eV_per_atom": -0.466, "structure_is_from": "the Materials Project"}, {"formula": "GdNi2", "space_group": "Fd-3m", "share_of_atoms": 0.091, "formation_energy_eV_per_atom": -0.334, "structure_is_from": "the Materials Project"}], "energy_above_that_mixture_meV_per_atom": -16}, "measured": ["Measured at an unlisted temperature: a = 8.974 Å (Koordinatsionnaya Khimiya 18, 424, 1992; COD 1523104). The relaxed volume is 2.0% smaller. In the measured cell, the relaxed fractional coordinates put every atom within 0.04 Å of its measured place.", "Measured: volume 16.43 Å³/atom (diffraction)."], "structure": {"cell": {"a": 8.914}, "sites": [["Gd", "12e", 0.2938, 0, 0], ["Ni", "24h", 0, 0.3329, 0.3329], ["Al", "8c", 0.25, 0.25, 0.25]], "relaxed_in": "r²SCAN", "before_relaxation": {"source": "a measured one from the Crystallography Open Database", "space_group": "Im-3m", "cell": {"a": 8.974}, "sites": [["Gd", "12e", 0.29, 0, 0], ["Ni", "24h", 0, 0.33, 0.33], ["Al", "8c", 0.25, 0.25, 0.25]]}}, "notes_on_the_results": {"notes": ["The relaxed crystal is itself among the listed phases, one from the Materials Project, and the Materials Project or the COD lists a sample in its space group."]}, "run_times": {"relaxation_and_ground_state": ["The learned potential PET-OMat, first guess at the structure, which DFT may not use (22 atoms): 11 s on 4 vCPUs (AMD EPYC).", "r²SCAN single point, 12 runs (spin-polarised): from 17 s (22 atoms, 5×5×5 k-mesh, light settings) to 3.1 min (44 atoms, 128 k-points) on 4 vCPUs, summing to 16 min.", "r²SCAN single point (44 atoms, 108 k-points, spin-polarised, light settings): 5 s on one H100 GPU.", "r²SCAN single point, 2 runs (spin-polarised, light settings): 80 s (44 atoms, 108 k-points) and 4.5 min (88 atoms, 64 k-points) on 16 vCPUs.", "r²SCAN relaxation, 2 runs (spin-polarised, 4 steps): 21 s (22 atoms, 5×5×5 k-mesh) and 81 s (44 atoms, 63 k-points) on 16 vCPUs (AMD EPYC).", "r²SCAN single point with band energies (22 atoms, 256 k-points, bands at 47 k-points, spin-polarised): 4.3 min on 4 vCPUs (Intel Xeon Platinum 8124M).", "Together these used 3.3 vCPU-hours and 5 s of an H100."]}}